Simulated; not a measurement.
{"material": "amorphous SiO₂/largely crystalline HfO₂ with an oxide layer of 50% B and 50% Sr", "family": "dipole layers between amorphous silica and largely crystalline hafnia", "design": {"dopant": "B", "codopant": "Sr", "share": 50}, "added_cations_1e14_per_cm2": {"B": 3.63, "Sr": 3.63}, "method": "Learned potentials made this structure. NEP89 quenched the two films, and PET-MAD relaxed them, and then, with every mass set to 25 u, melted the middle of the stack at 5000 K, held it at 3200 K for 4.5 ps, cooled it to 1400 K in 9 ps and then to 100 K, and relaxed it. r²SCAN at 500 eV (PAW, Γ point, dipole correction) then relaxed it for up to 12 steps, towards 0.12 eV/Å. Atoms tagged 0 stayed where the potentials put them, and those tagged 2 moved as one body. The undoped stacks' and crystalline oxides' values were calculated beforehand in the DFT code, with the same PAW files. A threshold shift is the vacuum step of a blank, which is the same stack with a layer of HfO₂, less this stack's.", "check_against_measurements": "This method missed its check: for six elements, differences between mean shifts were 0.32 V off, where 0.25 was allowed and predicting no change gives 0.44. That supports a large change's direction, and not its size. The other quantities are unchecked. No measured shift was compared for B. Measured with Sr alone, in other stacks: the most negative of five caps of unknown dose (Kirsch et al., Applied Physics Letters, 2008), whose shifts were 0.25 to 0.6 V in size (Sivasubramani et al., VLSI Symposium 2007).", "limits": "There is no silicon channel, gate metal or fixed charge, and the layer was put at the interface by hand. The potentials have no explicit long-range electrostatics. PET-MAD's energies favour large dipoles more than r²SCAN's do, so it probably exaggerates differences between layers. The slab's free faces can set its gap. The melt's height is fixed by an assumed volume for each oxide, which the added thickness mostly repeats.", "note": "This is one small glass. Its step scatters from glass to glass by 0.6 to 1.2 V, depending on the layer, so only the mean of many is a prediction. A state's shares are as the DFT code divides it among the atoms, and another division would give other shares.", "zero_of_the_shifts": "The blank only adds HfO₂ to HfO₂, which should shift nothing, yet its vacuum step lies 0.26 ± 0.05 V from that of the stack with no layer, for an unknown cause. So the zero of these shifts is unsure by about that much, and those from the blank were mostly more negative than the measured ones.", "threshold_shift_of_all_cells_V": {"mean": -0.779, "standard_error": 0.09, "cells": 127, "mean_from_the_stack_with_no_layer": -0.516}, "r2SCAN": {"vacuum_step_hafnia_less_silica_eV": -1.37, "slab_gap_eV": 3.985, "highest_filled_state_shares": {"Si": 0.05, "O": 0.94, "Hf": 0.0, "Sr": 0.01, "B": 0.0}, "lowest_empty_state_shares": {"Si": 0.0, "O": 0.39, "Hf": 0.58, "Sr": 0.01, "B": 0.02}, "threshold_shift_V": -0.652, "largest_force_left_eV_per_angstrom": 0.099, "dopants": {"B": {"effective_coordination_number": 2.94, "oxygen_bond_angstrom": 1.375, "share_of_its_oxygens_on_Si": 0.17, "share_of_its_oxygens_on_Hf": 0.75}, "Sr": {"effective_coordination_number": 5.98, "oxygen_bond_angstrom": 2.621, "share_of_its_oxygens_on_Si": 0.43, "share_of_its_oxygens_on_Hf": 0.57}}, "Si_O_Si_bridges": 43, "oxygens_on_one_Si": 10, "O_O_bonds": 0}, "structure_from_the_learned_potentials": {"cell_angstrom": [10.5, 10.5, 29.0], "elements": "Si O Si O Si O Si Si O O O Si O Si O O O Si O O O O Si O Si O O O O Si O O O O O O Si Si Si Si Si O O O O O Si O O O O O O O O O Si O O O Si Si O O O Si O Si O O Si Si O O Hf Hf O O Hf O Hf O O O O Hf Hf O Hf O Hf O O Hf O O O O O Hf O Hf O O O O Hf O O O O Hf O O Hf O O Hf Hf O O Hf O Hf Hf O Hf O O O Hf O O O Hf O O O O O O Hf Hf O Sr B O Sr B O O O O O O Sr B B Sr O O O", "tags": "010100001111110111111101100110010010111010000111100000100001010011010010121221122121122112221112211121211111221211112211122212121221221222121222111111111111111111", "positions_angstrom": [[3.743, 9.258, 7.368], [3.662, 1.2, 10.903], [0.996, 9.025, 6.526], [2.643, 3.358, 9.942], [5.669, 6.847, 7.534], [3.729, 0.395, 7.581], [1.188, 6.043, 6.207], [9.689, 3.949, 5.976], [7.611, 9.056, 12.288], [10.263, 9.219, 12.457], [9.174, 4.841, 11.834], [8.734, 1.256, 9.434], [1.335, 8.134, 10.666], [1.939, 4.663, 10.652], [6.398, 7.084, 8.959], [5.504, 7.573, 12.874], [2.324, 2.385, 14.132], [8.164, 3.84, 11.114], [0.456, 4.691, 9.959], [8.828, 2.593, 10.337], [5.018, 3.211, 11.306], [1.768, 4.228, 12.263], [3.985, 4.706, 6.328], [7.311, 3.318, 12.419], [1.213, 2.93, 13.096], [5.349, 4.508, 5.403], [6.988, 3.467, 7.236], [2.352, 9.929, 12.321], [8.612, 0.675, 13.115], [10.188, 5.199, 8.641], [9.614, 4.097, 7.603], [8.927, 0.023, 10.491], [8.946, 6.193, 8.926], [3.477, 3.138, 6.567], [1.854, 7.63, 13.291], [4.702, 2.614, 8.649], [5.812, 2.792, 12.659], [7.075, 7.532, 12.546], [4.042, 2.612, 10.139], [4.295, 1.884, 7.264], [2.158, 0.709, 11.276], [2.595, 9.152, 6.219], [4.532, 5.652, 7.579], [8.241, 4.316, 5.27], [0.747, 9.041, 8.137], [2.919, 5.876, 10.745], [1.265, 8.677, 12.192], [7.55, 6.88, 11.162], [7.895, 6.746, 13.725], [8.18, 1.117, 6.232], [0.695, 7.567, 5.86], [9.844, 1.242, 8.241], [0.072, 10.287, 6.038], [0.232, 5.026, 5.389], [1.606, 0.065, 9.915], [2.716, 5.594, 5.803], [6.854, 4.629, 6.085], [5.634, 1.477, 6.452], [7.288, 1.22, 8.643], [1.108, 1.735, 11.945], [9.772, 1.103, 6.59], [7.302, 0.696, 14.1], [5.046, 8.304, 7.031], [3.22, 8.6, 8.761], [7.217, 4.621, 10.035], [7.528, 6.2, 9.731], [6.85, 6.189, 6.595], [1.754, 9.029, 9.379], [0.929, 5.877, 7.818], [10.278, 2.436, 5.792], [8.886, 9.997, 12.028], [7.044, 1.832, 7.147], [2.849, 10.227, 15.611], [3.023, 3.182, 21.717], [5.535, 4.891, 18.015], [1.774, 6.674, 23.303], [5.877, 4.928, 23.727], [6.917, 5.014, 19.607], [2.667, 1.705, 15.975], [0.628, 4.925, 23.73], [1.775, 3.176, 23.303], [4.148, 1.461, 20.115], [8.272, 3.176, 21.718], [9.165, 2.881, 17.931], [10.407, 3.457, 13.865], [9.686, 8.424, 22.199], [7.024, 3.176, 23.304], [1.125, 8.885, 16.612], [3.133, 3.112, 19.444], [0.63, 8.425, 23.724], [4.437, 8.428, 22.199], [5.551, 10.178, 21.914], [5.922, 4.388, 15.955], [9.332, 5.185, 13.781], [3.645, 4.186, 17.792], [0.63, 1.427, 23.726], [8.271, 6.679, 21.717], [9.505, 1.432, 20.068], [2.726, 1.42, 18.093], [3.358, 6.802, 19.623], [3.07, 4.93, 23.675], [8.426, 6.452, 19.491], [0.3, 6.673, 21.914], [8.799, 4.818, 15.702], [7.035, 6.61, 17.59], [7.008, 1.258, 19.624], [3.182, 10.298, 19.449], [9.408, 8.355, 20.078], [0.302, 3.177, 21.913], [3.021, 10.176, 21.716], [4.072, 8.558, 20.146], [9.687, 4.924, 22.2], [9.452, 4.893, 20.033], [6.616, 3.187, 18.012], [7.866, 3.276, 16.429], [3.213, 9.191, 17.725], [8.321, 1.43, 23.675], [1.773, 10.175, 23.301], [8.116, 10.185, 19.589], [1.207, 3.208, 19.219], [1.202, 10.236, 19.321], [9.687, 1.427, 22.2], [5.879, 1.426, 23.729], [7.023, 6.677, 23.302], [7.966, 3.042, 19.624], [3.072, 8.426, 23.674], [0.293, 8.521, 18.441], [3.071, 1.428, 23.669], [4.926, 6.966, 18.291], [8.318, 4.928, 23.672], [4.437, 4.928, 22.2], [0.824, 2.198, 16.558], [8.322, 8.427, 23.675], [8.271, 10.178, 21.718], [0.377, 1.556, 18.419], [5.551, 3.177, 21.915], [3.022, 6.677, 21.717], [5.88, 8.429, 23.726], [4.541, 2.418, 15.775], [0.298, 10.176, 21.914], [6.806, 8.526, 18.961], [4.439, 1.426, 22.198], [7.025, 10.177, 23.304], [5.55, 6.679, 21.912], [3.813, 5.774, 12.912], [1.41, 6.745, 14.339], [5.128, 3.687, 13.841], [4.562, 9.613, 13.774], [2.395, 9.389, 16.647], [1.607, 6.958, 18.86], [9.619, 6.967, 17.854], [4.16, 4.936, 20.055], [6.861, 9.839, 14.809], [5.958, 1.23, 13.157], [2.292, 6.049, 15.027], [0.742, 5.009, 17.091], [6.22, 7.502, 18.28], [5.164, 3.473, 15.241], [8.41, 7.947, 15.805], [0.04, 6.611, 14.468], [9.397, 10.136, 18.029], [7.584, 1.894, 15.139]]}, "structure_after_r2SCAN": {"cell_angstrom": [10.5, 10.5, 29.0], "elements": "Si O Si O Si O Si Si O O O Si O Si O O O Si O O O O Si O Si O O O O Si O O O O O O Si Si Si Si Si O O O O O Si O O O O O O O O O Si O O O Si Si O O O Si O Si O O Si Si O O Hf Hf O O Hf O Hf O O O O Hf Hf O Hf O Hf O O Hf O O O O O Hf O Hf O O O O Hf O O O O Hf O O Hf O O Hf Hf O O Hf O Hf Hf O Hf O O O Hf O O O Hf O O O O O O Hf Hf O Sr B O Sr B O O O O O O Sr B B Sr O O O", "tags": "010100001111110111111101100110010010111010000111100000100001010011010010121221122121122112221112211121211111221211112211122212121221221222121222111111111111111111", "positions_angstrom": [[3.743, 9.258, 7.368], [3.662, 1.281, 10.91], [0.996, 9.025, 6.526], [2.661, 3.432, 9.899], [5.669, 6.847, 7.534], [3.729, 0.395, 7.581], [1.188, 6.043, 6.207], [9.689, 3.949, 5.976], [7.6, 9.138, 12.292], [10.242, 9.31, 12.494], [9.17, 4.935, 11.77], [8.733, 1.291, 9.428], [1.306, 8.224, 10.684], [1.954, 4.742, 10.589], [6.398, 7.084, 8.959], [5.49, 7.682, 12.846], [2.358, 2.501, 14.013], [8.176, 3.894, 11.086], [0.454, 4.695, 9.951], [8.828, 2.646, 10.304], [5.009, 3.31, 11.287], [1.798, 4.343, 12.205], [3.985, 4.706, 6.328], [7.332, 3.388, 12.394], [1.218, 3.041, 13.012], [5.349, 4.508, 5.403], [6.988, 3.467, 7.236], [2.312, 10.056, 12.305], [8.583, 0.781, 13.1], [10.188, 5.199, 8.641], [9.614, 4.097, 7.603], [8.929, 0.077, 10.498], [8.946, 6.193, 8.926], [3.477, 3.138, 6.567], [1.898, 7.764, 13.275], [4.702, 2.614, 8.649], [5.812, 2.938, 12.642], [7.057, 7.611, 12.514], [4.047, 2.679, 10.131], [4.295, 1.884, 7.264], [2.143, 0.806, 11.228], [2.595, 9.152, 6.219], [4.532, 5.652, 7.579], [8.241, 4.316, 5.27], [0.747, 9.041, 8.137], [2.906, 5.977, 10.633], [1.246, 8.794, 12.199], [7.548, 6.964, 11.137], [7.881, 6.82, 13.68], [8.18, 1.117, 6.232], [0.695, 7.567, 5.86], [9.844, 1.242, 8.241], [0.072, 10.287, 6.038], [0.232, 5.026, 5.389], [1.642, 0.121, 9.866], [2.716, 5.594, 5.803], [6.854, 4.629, 6.085], [5.634, 1.477, 6.452], [7.288, 1.22, 8.643], [1.088, 1.854, 11.852], [9.772, 1.103, 6.59], [7.284, 0.853, 14.097], [5.046, 8.304, 7.031], [3.22, 8.6, 8.761], [7.189, 4.665, 10.037], [7.534, 6.23, 9.733], [6.85, 6.189, 6.595], [1.761, 9.065, 9.374], [0.929, 5.877, 7.818], [10.278, 2.436, 5.792], [8.869, 10.084, 12.041], [7.044, 1.832, 7.147], [2.944, 10.499, 15.536], [3.072, 3.514, 21.627], [5.574, 5.202, 17.947], [1.823, 7.006, 23.214], [5.926, 5.26, 23.638], [6.981, 5.334, 19.52], [2.71, 1.968, 15.898], [0.676, 5.257, 23.64], [1.823, 3.508, 23.214], [4.197, 1.784, 20.02], [8.321, 3.508, 21.628], [9.195, 3.147, 17.847], [10.405, 3.557, 13.769], [9.735, 8.756, 22.11], [7.073, 3.509, 23.214], [1.208, 9.17, 16.523], [3.163, 3.427, 19.362], [0.679, 8.757, 23.634], [4.485, 8.76, 22.109], [5.6, 10.51, 21.824], [5.967, 4.676, 15.883], [9.356, 5.301, 13.716], [3.676, 4.504, 17.715], [0.678, 1.759, 23.637], [8.32, 7.011, 21.627], [9.566, 1.749, 19.984], [2.744, 1.713, 18.018], [3.407, 7.126, 19.536], [3.119, 5.262, 23.586], [8.471, 6.782, 19.405], [0.349, 7.005, 21.824], [8.827, 4.991, 15.635], [7.072, 6.915, 17.494], [7.072, 1.568, 19.56], [3.232, 10.609, 19.376], [9.462, 8.687, 19.983], [0.351, 3.509, 21.824], [3.07, 10.508, 21.626], [4.126, 8.876, 20.064], [9.736, 5.256, 22.111], [9.514, 5.234, 19.932], [6.636, 3.486, 17.964], [7.868, 3.48, 16.372], [3.289, 9.494, 17.658], [8.37, 1.762, 23.585], [1.822, 10.507, 23.211], [8.183, 10.502, 19.499], [1.242, 3.509, 19.134], [1.256, 10.523, 19.239], [9.736, 1.759, 22.11], [5.928, 1.758, 23.639], [7.072, 7.009, 23.213], [8.015, 3.357, 19.548], [3.12, 8.759, 23.584], [0.342, 8.833, 18.336], [3.12, 1.76, 23.579], [4.976, 7.286, 18.217], [8.367, 5.26, 23.582], [4.485, 5.26, 22.11], [0.881, 2.522, 16.475], [8.371, 8.759, 23.586], [8.32, 10.51, 21.628], [0.422, 1.839, 18.32], [5.599, 3.509, 21.825], [3.07, 7.009, 21.627], [5.928, 8.761, 23.637], [4.548, 2.74, 15.743], [0.347, 10.508, 21.824], [6.873, 8.824, 18.881], [4.488, 1.759, 22.108], [7.074, 10.509, 23.215], [5.599, 7.011, 21.823], [3.798, 5.917, 12.809], [1.431, 6.863, 14.294], [5.178, 3.916, 13.782], [4.563, 9.756, 13.7], [2.48, 9.672, 16.572], [1.653, 7.298, 18.799], [9.659, 7.284, 17.759], [4.219, 5.256, 19.963], [6.841, 9.999, 14.806], [5.93, 1.384, 13.173], [2.29, 6.148, 14.987], [0.751, 5.228, 17.081], [6.272, 7.811, 18.191], [5.196, 3.764, 15.189], [8.42, 8.108, 15.697], [0.055, 6.746, 14.364], [9.466, 10.476, 17.936], [7.58, 2.065, 15.111]]}, "run_times": ["melt and quench of 2 cells with the learned potential PET-MAD, 64 runs (162 atoms): 2,868 to 6,389 s each on 4 vCPUs (AMD EPYC).", "r²SCAN relaxation, 128 runs (162 atoms): 114 to 1,656 s each on 16 vCPUs (AMD EPYC, Intel Xeon).", "HSE06 single point, 4 runs (162 atoms): 556 to 766 s each on 16 vCPUs (AMD EPYC, Intel Xeon)."]}